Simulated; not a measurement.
{"formula": "C8H18Si2", "space_group": "P2_1/c", "property": "band gap", "method": {"name": "HSE06, without phonons or spin–orbit coupling, but for the values that name the coupling", "program": "dft", "known_error": "In our tests on crystals of molecules or rare-gas atoms, HSE06's gap was 2 to 4.6 eV narrower than our G₀W₀'s and 3.8 narrower than one measured band gap, though 0.3 above one edge of absorption."}, "structure": {"cell": {"a": 5.949, "b": 10.206, "c": 9.444, "beta": 105.52}, "sites": [["Si", "4e", 0.1177, 0.1162, 0.3044], ["C", "4e", 0.0295, 0.0289, 0.4512], ["C", "4e", 0.1513, 0.6567, 0.3435], ["C", "4e", 0.2696, 0.2296, 0.8825], ["C", "4e", 0.3191, 0.0073, 0.2373], ["H", "4e", 0.1118, 0.7265, 0.4213], ["H", "4e", 0.1587, 0.1692, 0.9315], ["H", "4e", 0.2311, 0.5697, 0.4036], ["H", "4e", 0.2807, 0.7022, 0.296], ["H", "4e", 0.2349, 0.5851, 0.6952], ["H", "4e", 0.3127, 0.1719, 0.7957], ["H", "4e", 0.3763, 0.0542, 0.149], ["H", "4e", 0.4313, 0.2503, 0.4669], ["H", "4e", 0.475, 0.5148, 0.8259]], "relaxed_in": "r²SCAN+rVV10", "starting_structure": "a measured one from the Crystallography Open Database"}, "values": {"band_gap_eV": 6.28, "gap_type": "direct", "valence_top_at": "Γ", "conduction_bottom_at": "Γ", "least_direct_gap_eV": 6.28, "band_gap_with_spin_orbit_eV": 6.28}, "ground_state": {"method": "r²SCAN+rVV10", "program": "dft", "energy_above_hull_meV_per_atom": 106, "band_gap_eV": 5.35, "magnetic_order": "none"}, "notes_on_the_results": {"notes": ["Spin–orbit coupling doesn't change the gap in r²SCAN on this structure, and so is taken not to change HSE06's.", "The remaining notes are on the crystal's structure and ground state.", "Its volume ends 5% smaller than in the measured structure from which it began. The calculation leaves out thermal and zero-point expansion."]}, "run_times": {"this_property": ["HSE06 single point with band energies (56 atoms, 12 k-points, bands at 6 k-points): 13 s on 16 vCPUs (AMD EPYC).", "r²SCAN single point, 2 runs (56 atoms): 6 s (20 k-points) and 10 s (72 k-points) on 16 vCPUs (AMD EPYC).", "r²SCAN single point with band energies, 2 runs (56 atoms, 20 k-points): 7 s (bands at 5 k-points) and 11 s (bands at 58 k-points) on 16 vCPUs (AMD EPYC).", "r²SCAN+SOC single point with band energies (56 atoms, 20 k-points, with a search for the band edges over many further k-points): 23 s on 16 vCPUs (AMD EPYC).", "Together these used 19 vCPU-minutes.", "Of these, the runs added for a study of the band edges with spin–orbit coupling (methods run: r²SCAN, r²SCAN+SOC) used 15 vCPU-minutes.", "A calculation may also rest on runs that weren't added for it."]}}